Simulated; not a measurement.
{"series": "Core levels of the products of the adsorption of HBr on the close-packed faces of bare metals", "what_changes": "the metal", "about": "These values are gathered from the members' own records, and the series may have further members that aren't given here. A pair of members is compared in the methods that have both. The methods disagree on it if two put it in opposite orders, each by more than any stated margin, and it's otherwise too close to tell if one is within that margin. Signs are counted likewise. A percentage is null where the mean size is within the margin. Agreement between methods doesn't show that they're right.", "quantities": [{"quantity": "Br 3d5/2 binding energy from the Fermi level, in eV", "methods_and_checks": ["Plane-wave PAW DFT in VASP 6.6.1, as the difference of total energies with and without a core hole, corrected on a surface for the hole's periodic images. Each functional takes the same structure, which r²SCAN+rVV10 in our DFT code relaxed, mostly from a learned potential's proposal. Each element's binding energies are tied to one measured line, so the functionals' agreement on their size shows little, and it's their changes between members that test them. The runs have a frozen core, and on our test molecules r²SCAN's 2p shifts of Al, Si, P and S were on average 6 to 7% larger than all-electron PySCF's, by up to 0.6 eV, and some metals' were off by as large a share or more. A small shift whose initial- and final-state parts nearly cancel can be off by a larger one. A member with unlike atoms of an element gives the sort that its note names. Unless the quantity names an element, that atom can be of another element from one member to the next, as the one that binds comes first. Outside metals each face has its own zero, its vacuum level, so a change of binding energy between faces includes that of their potentials, and spectra wouldn't show it as it stands. Members can differ in their site and coverage, and their own records have the known errors."], "members": [{"member": "bare Al(111)", "note": "3d5/2 of Br, bonded to Al of the surface; its sort is unchecked against measurements", "r²SCAN": 68.39, "RPBE": 68.47, "PBEsol": 68.49}, {"member": "bare Co(0001)", "note": "3d5/2 of Br, bonded to 3 Co of the surface", "r²SCAN": 69.02, "RPBE": 69.12, "PBEsol": 69.08}, {"member": "bare Cu(111)", "note": "3d5/2 of Br, bonded to 3 Cu of the surface", "r²SCAN": 68.72, "RPBE": 68.83, "PBEsol": 68.79}, {"member": "bare Mo(110)", "note": "3d5/2 of Br, bonded to 3 Mo of the surface", "r²SCAN": 69.69, "RPBE": 69.76, "PBEsol": 69.75}, {"member": "bare Ru(0001)", "note": "3d5/2 of Br, bonded to 3 Ru of the surface", "r²SCAN": 69.3, "RPBE": 69.41, "PBEsol": 69.4}, {"member": "bare Rh(111)", "note": "3d5/2 of Br, bonded to 3 Rh of the surface", "r²SCAN": 69.08, "RPBE": 69.2, "PBEsol": 69.2}, {"member": "bare Pd(111)", "note": "3d5/2 of Br, bonded to 3 Pd of the surface", "r²SCAN": 68.56, "RPBE": 68.69, "PBEsol": 68.68}, {"member": "bare Ta(110)", "note": "3d5/2 of Br, bonded to 4 Ta of the surface", "r²SCAN": 70.11, "RPBE": 70.16, "PBEsol": 70.13}, {"member": "bare W(110)", "note": "3d5/2 of Br, bonded to 3 W of the surface; its sort is unchecked against measurements", "r²SCAN": 69.86, "RPBE": 69.94, "PBEsol": 69.92}, {"member": "bare Ir(111)", "note": "3d5/2 of Br, bonded to 3 Ir of the surface", "r²SCAN": 69.24, "RPBE": 69.36, "PBEsol": 69.37}, {"member": "bare Pt(111)", "note": "3d5/2 of Br, bonded to 3 Pt of the surface", "r²SCAN": 68.94, "RPBE": 69.07, "PBEsol": 69.07}], "agreement": {"margin": 0.1, "all methods": {"on_each_member's_sign": {"agree": 11, "disagree": 0}, "on_each_pair's_order": {"agree": 52, "disagree": 0, "too_close_to_tell": 3}}, "RPBE against r²SCAN": {"on_each_member's_sign": {"agree": 11, "disagree": 0}, "on_each_pair's_order": {"agree": 52, "disagree": 0, "too_close_to_tell": 3}, "mean_difference": 0.1, "mean_absolute_difference_as_percent_of_the_mean_size": 0.1, "mean_absolute_difference_in_changes_between_members_as_percent_of_their_mean_size": 4.8}, "PBEsol against r²SCAN": {"on_each_member's_sign": {"agree": 11, "disagree": 0}, "on_each_pair's_order": {"agree": 52, "disagree": 0, "too_close_to_tell": 3}, "mean_difference": 0.0882, "mean_absolute_difference_as_percent_of_the_mean_size": 0.1, "mean_absolute_difference_in_changes_between_members_as_percent_of_their_mean_size": 6.6}}}, {"quantity": "shift from free HBr's Br bonded to H, in eV", "methods_and_checks": ["Plane-wave PAW DFT in VASP 6.6.1, as the difference of total energies with and without a core hole, corrected on a surface for the hole's periodic images. Each functional takes the same structure, which r²SCAN+rVV10 in our DFT code relaxed, mostly from a learned potential's proposal. Each element's binding energies are tied to one measured line, so the functionals' agreement on their size shows little, and it's their changes between members that test them. The runs have a frozen core, and on our test molecules r²SCAN's 2p shifts of Al, Si, P and S were on average 6 to 7% larger than all-electron PySCF's, by up to 0.6 eV, and some metals' were off by as large a share or more. A small shift whose initial- and final-state parts nearly cancel can be off by a larger one. A member with unlike atoms of an element gives the sort that its note names. Unless the quantity names an element, that atom can be of another element from one member to the next, as the one that binds comes first. Outside metals each face has its own zero, its vacuum level, so a change of binding energy between faces includes that of their potentials, and spectra wouldn't show it as it stands. Members can differ in their site and coverage, and their own records have the known errors."], "members": [{"member": "bare Al(111)", "note": "3d5/2 of Br, bonded to Al of the surface; counted from free HBr's Br bonded to H; its sort is unchecked against measurements", "r²SCAN": -4.9, "RPBE": -4.92, "PBEsol": -4.77}, {"member": "bare Co(0001)", "note": "3d5/2 of Br, bonded to 3 Co of the surface; counted from free HBr's Br bonded to H", "r²SCAN": -3.32, "RPBE": -3.46, "PBEsol": -3.17}, {"member": "bare Cu(111)", "note": "3d5/2 of Br, bonded to 3 Cu of the surface; counted from free HBr's Br bonded to H", "r²SCAN": -3.79, "RPBE": -3.92, "PBEsol": -3.65}, {"member": "bare Mo(110)", "note": "3d5/2 of Br, bonded to 3 Mo of the surface; counted from free HBr's Br bonded to H", "r²SCAN": -3.03, "RPBE": -3.15, "PBEsol": -2.87}, {"member": "bare Ru(0001)", "note": "3d5/2 of Br, bonded to 3 Ru of the surface; counted from free HBr's Br bonded to H", "r²SCAN": -3.01, "RPBE": -3.09, "PBEsol": -2.78}, {"member": "bare Rh(111)", "note": "3d5/2 of Br, bonded to 3 Rh of the surface; counted from free HBr's Br bonded to H", "r²SCAN": -3.14, "RPBE": -3.19, "PBEsol": -2.88}, {"member": "bare Pd(111)", "note": "3d5/2 of Br, bonded to 3 Pd of the surface; counted from free HBr's Br bonded to H", "r²SCAN": -3.52, "RPBE": -3.59, "PBEsol": -3.28}, {"member": "bare Ta(110)", "note": "3d5/2 of Br, bonded to 4 Ta of the surface; counted from free HBr's Br bonded to H", "r²SCAN": -2.37, "RPBE": -2.54, "PBEsol": -2.35}, {"member": "bare W(110)", "note": "3d5/2 of Br, bonded to 3 W of the surface; counted from free HBr's Br bonded to H; its sort is unchecked against measurements", "r²SCAN": -2.58, "RPBE": -2.74, "PBEsol": -2.52}, {"member": "bare Ir(111)", "note": "3d5/2 of Br, bonded to 3 Ir of the surface; counted from free HBr's Br bonded to H", "r²SCAN": -2.55, "RPBE": -2.64, "PBEsol": -2.35}, {"member": "bare Pt(111)", "note": "3d5/2 of Br, bonded to 3 Pt of the surface; counted from free HBr's Br bonded to H", "r²SCAN": -2.64, "RPBE": -2.76, "PBEsol": -2.46}], "agreement": {"margin": 0.1, "all methods": {"on_each_member's_sign": {"agree": 11, "disagree": 0}, "on_each_pair's_order": {"agree": 48, "disagree": 0, "too_close_to_tell": 7}}, "RPBE against r²SCAN": {"on_each_member's_sign": {"agree": 11, "disagree": 0}, "on_each_pair's_order": {"agree": 48, "disagree": 0, "too_close_to_tell": 7}, "mean_difference": -0.105, "mean_absolute_difference_as_percent_of_the_mean_size": 3.3, "mean_absolute_difference_in_changes_between_members_as_percent_of_their_mean_size": 7.0}, "PBEsol against r²SCAN": {"on_each_member's_sign": {"agree": 11, "disagree": 0}, "on_each_pair's_order": {"agree": 48, "disagree": 0, "too_close_to_tell": 7}, "mean_difference": 0.161, "mean_absolute_difference_as_percent_of_the_mean_size": 5.1, "mean_absolute_difference_in_changes_between_members_as_percent_of_their_mean_size": 10.8}}}, {"quantity": "shift from the substrate's own line, of a surface atom that the species has changed, in eV", "methods_and_checks": ["Plane-wave PAW DFT in VASP 6.6.1, as the difference of total energies with and without a core hole, corrected on a surface for the hole's periodic images. Each functional takes the same structure, which r²SCAN+rVV10 in our DFT code relaxed, mostly from a learned potential's proposal. Each element's binding energies are tied to one measured line, so the functionals' agreement on their size shows little, and it's their changes between members that test them. The runs have a frozen core, and on our test molecules r²SCAN's 2p shifts of Al, Si, P and S were on average 6 to 7% larger than all-electron PySCF's, by up to 0.6 eV, and some metals' were off by as large a share or more. A small shift whose initial- and final-state parts nearly cancel can be off by a larger one. A member with unlike atoms of an element gives the sort that its note names. Unless the quantity names an element, that atom can be of another element from one member to the next, as the one that binds comes first. Outside metals each face has its own zero, its vacuum level, so a change of binding energy between faces includes that of their potentials, and spectra wouldn't show it as it stands. Members can differ in their site and coverage, and their own records have the known errors."], "members": [{"member": "bare Al(111)", "note": "2p3/2 of surface Al bonded to 6 Al, and to Br of the species; its sort is unchecked against measurements", "r²SCAN": 0.32, "RPBE": 0.34, "PBEsol": 0.34}, {"member": "bare Co(0001)", "note": "2p3/2 of surface Co bonded to 9 Co, and to Br of the species; its own record has a doubt", "r²SCAN": -0.15, "RPBE": -0.2, "PBEsol": -0.21}, {"member": "bare Cu(111)", "note": "2p3/2 of surface Cu bonded to 9 Cu, and to Br of the species", "r²SCAN": -0.19, "RPBE": -0.2, "PBEsol": -0.2}, {"member": "bare Mo(110)", "note": "3d5/2 of surface Mo bonded to 10 Mo, and to Br of the species", "r²SCAN": -0.17, "RPBE": -0.19, "PBEsol": -0.18}, {"member": "bare Ru(0001)", "note": "3d5/2 of surface Ru bonded to 9 Ru, and to Br of the species", "r²SCAN": -0.33, "RPBE": -0.31, "PBEsol": -0.29}, {"member": "bare Rh(111)", "note": "3d5/2 of surface Rh bonded to 9 Rh, and to Br of the species", "r²SCAN": -0.34, "RPBE": -0.34, "PBEsol": -0.34}, {"member": "bare Pd(111)", "note": "3d5/2 of surface Pd bonded to 9 Pd, and to Br of the species", "r²SCAN": -0.01, "RPBE": -0.03, "PBEsol": -0.04}, {"member": "bare Ta(110)", "note": "4f7/2 of surface Ta bonded to 10 Ta, and to Br of the species", "r²SCAN": 0.49, "RPBE": 0.45, "PBEsol": 0.45}, {"member": "bare W(110)", "note": "4f7/2 of surface W bonded to H and 10 W, and to Br of the species; its sort is unchecked against measurements", "r²SCAN": -0.02, "RPBE": -0.03, "PBEsol": -0.02}, {"member": "bare Ir(111)", "note": "4f7/2 of surface Ir bonded to 9 Ir, and to Br of the species", "r²SCAN": -0.37, "RPBE": -0.36, "PBEsol": -0.34}, {"member": "bare Pt(111)", "note": "4f7/2 of surface Pt bonded to 9 Pt, and to Br of the species", "r²SCAN": -0.08, "RPBE": -0.11, "PBEsol": -0.11}], "agreement": {"margin": 0.1, "all methods": {"on_each_member's_sign": {"agree": 8, "disagree": 0, "too_close_to_tell": 3}, "on_each_pair's_order": {"agree": 41, "disagree": 0, "too_close_to_tell": 14}}, "RPBE against r²SCAN": {"on_each_member's_sign": {"agree": 8, "disagree": 0, "too_close_to_tell": 3}, "on_each_pair's_order": {"agree": 43, "disagree": 0, "too_close_to_tell": 12}, "mean_difference": -0.0118, "mean_absolute_difference_as_percent_of_the_mean_size": 9.3, "mean_absolute_difference_in_changes_between_members_as_percent_of_their_mean_size": 9.1}, "PBEsol against r²SCAN": {"on_each_member's_sign": {"agree": 8, "disagree": 0, "too_close_to_tell": 3}, "on_each_pair's_order": {"agree": 41, "disagree": 0, "too_close_to_tell": 14}, "mean_difference": -0.00818, "mean_absolute_difference_as_percent_of_the_mean_size": 10.9, "mean_absolute_difference_in_changes_between_members_as_percent_of_their_mean_size": 12.0}}}]}